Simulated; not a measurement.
{"formula": "HfTiAu2", "space_group": "P4mm", "property": "orbital make-up of the electronic states", "method": {"name": "r²SCAN, with Löwdin's projections of the states", "program": "our DFT code", "known_error": "In our tests on 61 crystals, our DFT code and VASP agreed within 0.05 eV on a centre and 1 point on a share nine times in ten, but another choice of orbitals often changes a share by 10 to 60% of itself, and typically moves a centre by 0.1 eV, or by 0.3 for an early metal's d and 0.7 for a metal's p."}, "notes": ["Our DFT code projects the states on free atoms' orbitals, made orthogonal by Löwdin's method, and our own script averages over energy, so counts and shares are approximate.", "A shell's centre is the mean energy of the middle 80% of its filled states, over all its element's atoms, and its marks are the means around their 10% and 90% points. Its count includes its share of the bonds, so a formally empty shell has one too.", "Energies are from the Fermi level, and states are counted down to −12 eV, or −17 for Hf 5d and Ti 3d. A shell may have gaps between its marks, so its centre is a mean and needn't be a level. Weight in a distant band can pull a mark far out, and the centre too.", "Densities of states are of both spins, and are converged to about 5%, except beside narrow peaks and in dips. Those at the Fermi level are averaged over about 0.1 eV, so beside a steep edge they take in its tail.", "The rest of the states lies in shells that aren't named, such as most elements' outer s, or in no orbital, as between the atoms. Most metals' empty p shells aren't projected on, so their neighbours' counts and shares take in part of that weight.", "These states are calculated without spin–orbit coupling, which would split Au 5d and Hf 5d."], "caution": "The crystal's structure or ground state is in some doubt; see the notes after the results.", "values": {"filled_shells": {"Hf 5d": {"electrons_per_atom": 3.1, "centre_eV": -2.19, "lower_mark_eV": -5.9, "upper_mark_eV": -0.5}, "Ti 3d": {"electrons_per_atom": 2.9, "centre_eV": -1.51, "lower_mark_eV": -5.1, "upper_mark_eV": -0.3}, "Au 5d": {"electrons_per_atom": 9.6, "centre_eV": -5.21, "lower_mark_eV": -6.5, "upper_mark_eV": -3.7}}, "states_at_the_fermi_level_per_eV_per_atom": 0.51, "mean_states_per_eV_per_atom_in_ranges_from_the_fermi_level": {"−1.5 to 0 eV": 0.83, "−0.3 to 0 eV": 0.52, "0 to 0.3 eV": 0.44, "0 to 1.5 eV": 0.7}, "shares_at_the_fermi_level_percent": {"Ti 3d": 38, "Hf 5d": 26, "Au 5d": 5, "the rest": 31}, "states_at_the_fermi_level_per_eV_per_atom_of_its_element": {"Hf 5d": 0.54, "Ti 3d": 0.78, "Au 5d": 0.05}}, "structure": {"cell": {"a": 3.423, "c": 6.181}, "sites": [["Hf", "1a", 0, 0, 0], ["Ti", "1b", 0.5, 0.5, 0.2857], ["Au", "1a", 0, 0, 0.4973], ["Au", "1b", 0.5, 0.5, 0.7627]], "relaxed_in": "r²SCAN", "starting_structure": "a calculated one from the Open Quantum Materials Database"}, "ground_state": {"method": "r²SCAN", "program": "our DFT code", "energy_above_hull_meV_per_atom": 14, "magnetic_order": "antiferromagnetic", "kind_of_order_is_decided_in_this_method": false}, "notes_on_the_results": {"notes": ["Within 1.5 eV of the Fermi level the density of states, per eV and atom and averaged over about 0.1 eV, is highest (1.36) at −0.80 eV. It stays above half of that from −1.53 to −0.53 eV, which reaches beyond those 1.5 eV. Within 1.5 eV of the Fermi level it is lowest (0.28) at +0.35 eV.", "The remaining notes are on the crystal's structure and ground state.", "The magnetic order is undecided, since the lowest states are too close to rank with confidence. Only some starts reach its moments, and DFT often gives such a metal moments that the real one lacks, so this one's may not be real."]}, "run_times": {"this_property": ["Our DFT code, r²SCAN single point with density of states (8 atoms, 8×8×8 k-mesh, 15×15×15 k-mesh for the density of states, spin-polarised): 57 s on 16 vCPUs (AMD EPYC)."]}}